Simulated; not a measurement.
{"formula": "YScO3", "space_group": "R-3", "property": "lattice thermal conductivity", "of": {"temperature_K": 300}, "method": {"name": "the phonons' Boltzmann equation with three-phonon, four-phonon and isotope scattering, and wave-like tunnelling between branches, on forces from r²SCAN", "program": "The DFT code, phono3py 4.13 and FourPhonon 1.3, with our own scripts for the force constants", "known_error": "In our test of r²SCAN near 300 K on 44 crystals that are bonded in three dimensions, it lay typically 13% above single crystals' measured values and 50% above polycrystals', and one in ten was off by a factor of 2."}, "notes": ["Y and Sc are ordered here on sites with like surroundings, over which a real sample may mix them at random. The conductivity is the ordered model's. Scattering by disorder is left out, so the disordered alloy's may be several times lower, above all where it mixes unlike masses.", "The conductivity is a mean over directions, for the perfect lattice as it is at 0 K, whether or not that survives to this temperature.", "The force constants were fitted to the forces in 142 randomly displaced supercells, with Born charges found by perturbation theory with r²SCAN.", "The strongest bonds set the cubic forces' share, which says little of a loosely held atom.", "The carriers' medians are weighted by the heat that each mode carries, and that of the free path needn't be the product of the other two. These medians follow whichever modes still carry the heat, so more scattering can raise them.", "Branches are counted from the lowest at each wavevector.", "The phonons' mesh has 1,089 wavevectors, and a listed mode's share of the heat is that of all its equivalent wavevectors together. The modes nearest Γ also stand for the longer waves that the mesh misses, so their shares, and those of the lowest frequencies, depend on the mesh.", "Tunnelling between branches is in the conductivity, and is left out of the shares of the heat and of the medians.", "The grains' walls are taken to scatter every phonon. The values by axis within one grain have the bulk crystal's tunnelling.", "Wavevectors q are in the reciprocal axes of the conventional cell.", "The remaining notes are on the crystal's structure and ground state.", "The gap in r²SCAN is typically 20 to 30% too narrow, by our tests."], "caution": "The crystal's structure or ground state is in some doubt; see the notes after the results.", "structure": {"cell": {"a": 5.542, "c": 14.709}, "sites": [["Y", "6c", 0, 0, 0.1376], ["Sc", "6c", 0, 0, 0.3521], ["O", "18f", 0.0211, 0.3056, 0.253]], "relaxed_in": "r²SCAN", "starting_structure": "a calculated one from the Open Quantum Materials Database"}, "values": {"conductivity_W_per_m_K": 9.7, "conductivity_by_axis_W_per_m_K": {"a": 9.8, "b": 9.8, "c": 9.5}, "isotopically_pure_conductivity_W_per_m_K": 9.7, "conductivity_in_100_nm_grains_W_per_m_K": 5.5, "conductivity_by_axis_within_one_100_nm_grain_W_per_m_K": {"a": 5.6, "b": 5.6, "c": 5.2}, "frequency_below_which_heat_is_carried_in_100_nm_grains_cm-1": {"50%": 94, "90%": 271}, "percent_of_heat_by_the_lowest_three_branches_in_100_nm_grains": 68, "lattice_thermal_diffusivity_mm2_per_s": 3.9, "isochoric_heat_capacity_MJ_per_m3_K": 2.52, "heat_carriers": {"median_free_path_nm": 83, "median_speed_km_per_s": 3.8, "median_lifetime_ps": 16, "percent_of_heat_capacity_that_carries_half_the_heat": 0.51}, "frequency_below_which_heat_is_carried_cm-1": {"50%": 69, "90%": 207}, "percent_of_heat_by_frequency_cm-1": {"0 to 50": 33, "50 to 100": 40, "100 to 150": 10, "150 to 200": 6, "200 to 250": 4, "250 to 300": 2, "over 300": 4}, "percent_of_heat_by_branch": {"1": 21, "2": 35, "3": 26, "4": 2, "5": 3, "6": 3, "7 to 30": 10}, "modes_that_carry_the_most_heat": [{"branch": 3, "at": "q = (1/11, 0, 0)", "equivalent_wavevectors": 6, "frequency_cm-1": 50, "speed_km_per_s": 7.7, "lifetime_ps": 44, "percent_of_heat": 7.8}, {"branch": 2, "at": "q = (1/11, 0, 0)", "equivalent_wavevectors": 6, "frequency_cm-1": 28, "speed_km_per_s": 4.4, "lifetime_ps": 96, "percent_of_heat": 5.6}, {"branch": 2, "at": "q = (1/11, 0, 1/3)", "equivalent_wavevectors": 6, "frequency_cm-1": 39, "speed_km_per_s": 4.0, "lifetime_ps": 82, "percent_of_heat": 4.0}, {"branch": 1, "at": "q = (1/11, 0, 0)", "equivalent_wavevectors": 6, "frequency_cm-1": 22, "speed_km_per_s": 3.6, "lifetime_ps": 76, "percent_of_heat": 3.0}, {"branch": 2, "at": "q = (0, 1/11, 1/3)", "equivalent_wavevectors": 6, "frequency_cm-1": 42, "speed_km_per_s": 4.4, "lifetime_ps": 49, "percent_of_heat": 2.9}, {"branch": 3, "at": "q = (0, 0, 1/3)", "equivalent_wavevectors": 2, "frequency_cm-1": 51, "speed_km_per_s": 6.6, "lifetime_ps": 48, "percent_of_heat": 2.9}, {"branch": 3, "at": "q = (1/11, 0, 1/3)", "equivalent_wavevectors": 6, "frequency_cm-1": 72, "speed_km_per_s": 7.1, "lifetime_ps": 18, "percent_of_heat": 2.7}, {"branch": 1, "at": "q = (0, 1/11, 1/3)", "equivalent_wavevectors": 6, "frequency_cm-1": 38, "speed_km_per_s": 3.9, "lifetime_ps": 58, "percent_of_heat": 2.7}], "heat_capacity_weighted_anharmonic_linewidth_percent_of_frequency": 1.7, "cubic_forces_at_classical_thermal_displacements_percent_of_harmonic": 14, "four_phonon_percent_of_heat_carrying_phonons_scattering": 3, "tunnelling_percent_of_conductivity": 4}, "measured": ["Measured on YScO3 (cubic sesquioxide, Ia-3): thermal conductivity 4.1 W/(m K) (single crystal, undoped)."], "ground_state": {"method": "r²SCAN", "program": "dft", "energy_above_hull_meV_per_atom": 61, "magnetic_order": "none"}, "notes_on_the_results": {"notes": ["The conductivity would be 3% higher without four-phonon scattering, and unchanged in the relaxation-time approximation.", "Our own correction for the longest sound waves, which phono3py's mesh samples poorly, gives 15% of the conductivity.", "Tunnelling isn't calculated again for the mean values without four-phonon scattering, with one isotope of each element and in grains, but is held at 0.37 W/(m K).", "By the fitted force constants, the lowest optical mode at Γ is 168 cm⁻¹, moving the atoms mostly along c, with 86% of its kinetic energy on Y and 13% on Sc; and the lowest mode of the waves that double the cell, at q = (1/2, 0, 1/2), is 85 cm⁻¹, with 61% of its kinetic energy on Y, 28% on O and 11% on Sc.", "A separate calculation of its harmonic spectrum, by frozen waves, found no imaginary mode at its own wavevectors.", "The remaining notes are on the crystal's structure and ground state.", "Another structure of this formula, one from the Materials Project in space group Pnma, lies 46 meV per atom below the crystal."]}, "run_times": {"this_property": ["Drawing of randomly displaced supercells: 2 s on 4 vCPUs (AMD EPYC).", "r²SCAN single point, 116 runs: from 14 s (30 atoms, 9 k-points) to 49 s (50 atoms, 2×2×2 k-mesh) on 4 vCPUs (AMD EPYC), summing to 55 min.", "r²SCAN single point, 30 runs (50 atoms): from 8 s to 14 s (both of those: 9 k-points) on 16 vCPUs (AMD EPYC), summing to 5.0 min.", "r²SCAN DFPT permittivity and Born charges with their ground state (10 atoms, 4×4×4 k-mesh, further k-points of its own for the field's response): 8 s on 16 vCPUs (AMD EPYC).", "phono3py and FourPhonon, phonon Boltzmann transport with three-phonon scattering and randomly sampled four-phonon processes, after a fit of force constants to given forces (10 atoms, 1,089 three-phonon q-points): 4.4 min on 16 vCPUs (AMD EPYC).", "Together these used 6.2 vCPU-hours."]}}